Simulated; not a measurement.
{"formula": "C18H15NO3", "space_group": "P-1", "property": "electric field gradients and quadrupole couplings", "method": {"name": "r²SCAN+rVV10", "program": "dft", "known_error": "In our tests on 74 crystals, 83 quadrupole couplings of various elements lay typically 10% from the measured ones, and within 25% four times in five, though small ones can be far off."}, "notes": ["The gradients are for atoms at rest. Vzz is the tensor's principal value of largest size. A coupling is the size of eQVzz/h, for the isotope's tabulated quadrupole moment Q (Stone, IAEA, INDC(NDS)-0833, 2021). A site's number counts its element's sites in the structure's order.", "Our tests had no ²H, and no ¹⁴N in a molecule. Where water or a CH₃, NH₃ or NH₄ group turns, a measured coupling is an average, and can be far smaller.", "The remaining notes are on the crystal's structure and ground state.", "In a crystal of molecules, the gap in r²SCAN+rVV10 was typically 35 to 45% narrower than by G₀W₀ in our tests."], "caution": "Some of these results are doubtful; see the notes after them.", "values": {"sites": {"C1": {"Vzz_1e21_V_per_m2": 3.28, "asymmetry": 0.06}, "C2": {"Vzz_1e21_V_per_m2": 3.08, "asymmetry": 0.21}, "C3": {"Vzz_1e21_V_per_m2": 2.34, "asymmetry": 0.65}, "C4": {"Vzz_1e21_V_per_m2": 2.69, "asymmetry": 0.32}, "C5": {"Vzz_1e21_V_per_m2": 3.39, "asymmetry": 0.02}, "C6": {"Vzz_1e21_V_per_m2": 4.21, "asymmetry": 0.47}, "C7": {"Vzz_1e21_V_per_m2": 1.34, "asymmetry": 0.36}, "C8": {"Vzz_1e21_V_per_m2": 2.99, "asymmetry": 0.12}, "C9": {"Vzz_1e21_V_per_m2": 3.92, "asymmetry": 0.31}, "C10": {"Vzz_1e21_V_per_m2": 0.71, "asymmetry": 0.77}, "C11": {"Vzz_1e21_V_per_m2": 3.13, "asymmetry": 0.14}, "C12": {"Vzz_1e21_V_per_m2": 3.42, "asymmetry": 0.2}, "C13": {"Vzz_1e21_V_per_m2": 1.86, "asymmetry": 0.28}, "C14": {"Vzz_1e21_V_per_m2": 2.94, "asymmetry": 0.17}, "C15": {"Vzz_1e21_V_per_m2": -3.65, "asymmetry": 0.3}, "C16": {"Vzz_1e21_V_per_m2": -3.81, "asymmetry": 0.25}, "C17": {"Vzz_1e21_V_per_m2": 3.22, "asymmetry": 0.15}, "C18": {"Vzz_1e21_V_per_m2": 2.12, "asymmetry": 0.35}, "H1": {"Vzz_1e21_V_per_m2": 2.47, "asymmetry": 0.19, "isotope": "2H", "quadrupole_coupling_size_MHz": 0.171, "highest_NQR_line_MHz": 0.136}, "H2": {"Vzz_1e21_V_per_m2": 2.69, "asymmetry": 0.05, "isotope": "2H", "quadrupole_coupling_size_MHz": 0.186, "highest_NQR_line_MHz": 0.142}, "H3": {"Vzz_1e21_V_per_m2": 2.88, "asymmetry": 0.05, "isotope": "2H", "quadrupole_coupling_size_MHz": 0.199, "highest_NQR_line_MHz": 0.152}, "H4": {"Vzz_1e21_V_per_m2": 2.65, "asymmetry": 0.04, "isotope": "2H", "quadrupole_coupling_size_MHz": 0.183, "highest_NQR_line_MHz": 0.139}, "H5": {"Vzz_1e21_V_per_m2": 2.81, "asymmetry": 0.06, "isotope": "2H", "quadrupole_coupling_size_MHz": 0.194, "highest_NQR_line_MHz": 0.149}, "H6": {"Vzz_1e21_V_per_m2": 2.81, "asymmetry": 0.05, "isotope": "2H", "quadrupole_coupling_size_MHz": 0.194, "highest_NQR_line_MHz": 0.148}, "H7": {"Vzz_1e21_V_per_m2": 2.89, "asymmetry": 0.06, "isotope": "2H", "quadrupole_coupling_size_MHz": 0.2, "highest_NQR_line_MHz": 0.153}, "H8": {"Vzz_1e21_V_per_m2": 2.81, "asymmetry": 0.04, "isotope": "2H", "quadrupole_coupling_size_MHz": 0.194, "highest_NQR_line_MHz": 0.148}, "H9": {"Vzz_1e21_V_per_m2": 2.87, "asymmetry": 0.05, "isotope": "2H", "quadrupole_coupling_size_MHz": 0.198, "highest_NQR_line_MHz": 0.151}, "H10": {"Vzz_1e21_V_per_m2": 2.79, "asymmetry": 0.07, "isotope": "2H", "quadrupole_coupling_size_MHz": 0.193, "highest_NQR_line_MHz": 0.148}, "H11": {"Vzz_1e21_V_per_m2": 2.7, "asymmetry": 0.04, "isotope": "2H", "quadrupole_coupling_size_MHz": 0.186, "highest_NQR_line_MHz": 0.142}, "H12": {"Vzz_1e21_V_per_m2": 2.79, "asymmetry": 0.07, "isotope": "2H", "quadrupole_coupling_size_MHz": 0.193, "highest_NQR_line_MHz": 0.148}, "H13": {"Vzz_1e21_V_per_m2": 2.91, "asymmetry": 0.05, "isotope": "2H", "quadrupole_coupling_size_MHz": 0.201, "highest_NQR_line_MHz": 0.153}, "H14": {"Vzz_1e21_V_per_m2": 2.86, "asymmetry": 0.07, "isotope": "2H", "quadrupole_coupling_size_MHz": 0.198, "highest_NQR_line_MHz": 0.152}, "H15": {"Vzz_1e21_V_per_m2": 2.88, "asymmetry": 0.05, "isotope": "2H", "quadrupole_coupling_size_MHz": 0.199, "highest_NQR_line_MHz": 0.152}, "O1": {"Vzz_1e21_V_per_m2": -15.1, "asymmetry": 0.25, "isotope": "17O", "quadrupole_coupling_size_MHz": 9.34, "highest_NQR_line_MHz": 2.77}, "O2": {"Vzz_1e21_V_per_m2": -14.1, "asymmetry": 0.22, "isotope": "17O", "quadrupole_coupling_size_MHz": 8.74, "highest_NQR_line_MHz": 2.6}, "O3": {"Vzz_1e21_V_per_m2": 15.3, "asymmetry": 0.25, "isotope": "17O", "quadrupole_coupling_size_MHz": 9.49, "highest_NQR_line_MHz": 2.81}, "N": {"Vzz_1e21_V_per_m2": 4.32, "asymmetry": 0.84, "Vzz_axis": "at 80° to the line to its nearest atom, an H", "isotope": "14N", "quadrupole_coupling_size_MHz": 2.13, "highest_NQR_line_MHz": 2.05}}}, "structure": {"cell": {"a": 8.133, "b": 9.344, "c": 9.897, "alpha": 81.45, "beta": 85.16, "gamma": 65.93}, "sites": [["C", "2i", 0.0186, 0.1434, 0.1163], ["C", "2i", 0.0189, 0.4487, 0.8171], ["C", "2i", 0.0456, 0.6463, 0.072], ["C", "2i", 0.0775, 0.2312, 0.0133], ["C", "2i", 0.1647, 0.8207, 0.8633], ["C", "2i", 0.1819, 0.3954, 0.5948], ["C", "2i", 0.2089, 0.5448, 0.5846], ["C", "2i", 0.2287, 0.6133, 0.0533], ["C", "2i", 0.2197, 0.1433, 0.5125], ["C", "2i", 0.2523, 0.2858, 0.4962], ["C", "2i", 0.2879, 0.6992, 0.9484], ["C", "2i", 0.2796, 0.8934, 0.4167], ["C", "2i", 0.3036, 0.0342, 0.4106], ["C", "2i", 0.3593, 0.7928, 0.3187], ["C", "2i", 0.3637, 0.3161, 0.3842], ["C", "2i", 0.4093, 0.0706, 0.3044], ["C", "2i", 0.4656, 0.8317, 0.2135], ["C", "2i", 0.4917, 0.9703, 0.2055], ["H", "2i", 0.0746, 0.2553, 0.6991], ["H", "2i", 0.091, 0.4377, 0.214], ["H", "2i", 0.1146, 0.0472, 0.1812], ["H", "2i", 0.1254, 0.4741, 0.8549], ["H", "2i", 0.1349, 0.6154, 0.665], ["H", "2i", 0.1653, 0.6136, 0.4855], ["H", "2i", 0.2204, 0.2056, 1], ["H", "2i", 0.2097, 0.8876, 0.7809], ["H", "2i", 0.1953, 0.8675, 0.499], ["H", "2i", 0.3239, 0.5212, 0.1223], ["H", "2i", 0.3516, 0.5208, 0.5894], ["H", "2i", 0.3412, 0.6837, 0.323], ["H", "2i", 0.4304, 0.6715, 0.932], ["H", "2i", 0.4251, 0.9976, 0.8743], ["H", "2i", 0.472, 0.2479, 0.863], ["O", "2i", 0.1248, 0.1094, 0.6075], ["O", "2i", 0.4027, 0.43, 0.3577], ["O", "2i", 0.4365, 0.2064, 0.2919], ["N", "2i", 0.0884, 0.3608, 0.7001]], "relaxed_in": "r²SCAN+rVV10", "starting_structure": "a measured one from the Crystallography Open Database"}, "ground_state": {"method": "r²SCAN+rVV10", "program": "dft", "energy_above_hull_meV_per_atom": 183, "magnetic_order": "none"}, "notes_on_the_results": {"notes": ["By Löwdin's projections, N's p orbital along the axis of Vzz holds 1.17 electrons, and the two across it 1.41 each on average. These counts move charge from anions to cations, so they compare only between sites with like neighbours, and to about 0.03 electron. In our tests such counts followed large changes of a gradient, but not always those of about 10%.", "Where the asymmetry is near 1, Vzz's sign and axis say little."]}, "run_times": {"this_property": ["r²SCAN+rVV10 single point with electric field gradients (74 atoms, 60 k-points): 50 s on 16 vCPUs (Intel Xeon).", "r²SCAN+rVV10 single point (74 atoms, 60 k-points): 67 s on 16 vCPUs (Intel Xeon).", "Together these used 31 vCPU-minutes."]}}